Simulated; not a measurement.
{"formula": "GdRh3C", "space_group": "Pm-3m", "property": "Bader charges", "method": {"name": "r²SCAN, with Bader's analysis of the density", "program": "our DFT code", "known_error": "In our tests on over 100 crystals, our DFT code's and VASP's mean charges of an element differed by 0.01 e in the median, and by about 0.3 e at most, in perchlorates, where our DFT code's match a calculation with all the electrons."}, "notes": ["A Bader charge is not an oxidation state: in a salt it's usually smaller, and in an alloy it also counts how the atoms share the space.", "Our own script averages the atoms' charges, and gives any maximum of the density on a bond between two like atoms of a non-metal or metalloid to those atoms.", "Electrons between the atoms, as in an electride, count as an atom's unless the density has a maximum there.", "The remaining notes are on the crystal's structure and ground state.", "r²SCAN can choose the wrong magnetic order in a metal."], "caution": "The crystal's structure or ground state is in some doubt; see the notes after the results.", "structure": {"cell": {"a": 4.166}, "sites": [["Gd", "1a", 0, 0, 0], ["Rh", "3c", 0, 0.5, 0.5], ["C", "1b", 0.5, 0.5, 0.5]], "relaxed_in": "r²SCAN", "starting_structure": "a calculated one from the Materials Project"}, "values": {"mean_charges_e": {"Gd": 1.58, "Rh": -0.26, "C": -0.8}, "mean_basin_volumes_Å3": {"Gd": 14.9, "Rh": 16.5, "C": 7.8}}, "ground_state": {"method": "r²SCAN", "program": "our DFT code", "energy_above_hull_meV_per_atom": 7, "magnetic_order": "antiferromagnetic", "kind_of_order_is_decided_in_this_method": false}, "notes_on_the_results": {"notes": ["The remaining notes are on the crystal's structure and ground state.", "The magnetic order is undecided, since the lowest states are too close to rank with confidence."]}, "run_times": {"this_property": ["Our DFT code, r²SCAN single point with Bader charges (10 atoms, 9×9×9 k-mesh, spin-polarised): 2.1 min on 4 vCPUs (AMD EPYC)."]}}